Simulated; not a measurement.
{"formula": "C28H30N4O14S2", "space_group": "P-1", "property": "relaxed structure and formation energy", "method": {"name": "r²SCAN+rVV10", "program": "dft", "known_error": "On molecular and organic crystals with hydrogen in our tests, none with a Hubbard U, it put 14 formation energies 0.1 eV per atom below their measured enthalpies, and made volumes 5% too small, on average. Its competing phases and elements may have used any of our builds. Put on one zero, their energies agreed within 0.13 meV per atom in nine of ten, but about one magnetic run in fifty ended in another state."}, "notes": ["The hull is built from a list of measured and predicted phases of these elements, in the same method. Most of those were relaxed by a learned potential and then loosely by DFT, which in a few left the potential's cell as it was.", "The formation energy leaves out zero-point energy, which matters with so much hydrogen, and in our tests those of compounds rich in N–H bonds lay 0.06 to 0.19 eV per atom below their measured enthalpies.", "The cohesive energy is relative to free atoms, and not to free molecules.", "An organic compound can lie far above the hull and still keep, since its bonds change only over high barriers.", "The groups are judged by their atoms' distances, and leave out bonds to metals.", "A label such as C1 counts that element's sites, in the structure's order.", "The formation energy is relative to graphite, H₂ molecules, O₂ molecules, N₂ molecules and orthorhombic S₈.", "Our list of phases has no other structure of this formula, so none was compared.", "In a crystal of molecules, the gap in r²SCAN+rVV10 was typically 35 to 45% narrower than by G₀W₀ in our tests."], "caution": "Some of these results are doubtful; see the notes after them.", "structure": {"cell": {"a": 7.889, "b": 8.509, "c": 11.006, "alpha": 91.3, "beta": 100.15, "gamma": 92.06}, "sites": [["C", "2i", -0.0105, 0.2337, 0.023], ["C", "2i", 0.0453, 0.5234, 0.3845], ["C", "2i", 0.0565, 0.3695, 0.5671], ["C", "2i", 0.1099, 0.6861, 0.812], ["C", "2i", 0.0893, 0.5452, 0.2584], ["C", "2i", 0.0867, 0.3628, 0.0724], ["C", "2i", 0.1015, 0.3929, 0.4524], ["C", "2i", 0.2528, 0.0173, 0.2636], ["C", "2i", 0.2607, 0.956, 0.3814], ["C", "2i", 0.3609, 0.9653, 0.187], ["C", "2i", 0.3807, 0.8402, 0.4212], ["C", "2i", 0.3893, 0.7798, 0.5461], ["C", "2i", 0.4787, 0.8494, 0.2258], ["C", "2i", 0.4892, 0.7878, 0.342], ["H", "2i", 0.0005, 0.1591, 0.9447], ["H", "2i", 0.0326, 0.6512, 0.2179], ["H", "2i", 0.1008, 0.2679, 0.6195], ["H", "2i", 0.1778, 0.9531, 0.5309], ["H", "2i", 0.1837, 0.6841, 0.7383], ["H", "2i", 0.2137, 0.8903, 0.9074], ["H", "2i", 0.1609, 0.1066, 0.235], ["H", "2i", 0.1805, 0.3085, 0.4161], ["H", "2i", 0.1955, 0.4227, 0.0447], ["H", "2i", 0.2282, 0.5522, 0.2604], ["H", "2i", 0.357, 1.0158, 0.097], ["H", "2i", 0.4507, 0.5054, 0.8145], ["H", "2i", 0.4197, 0.3013, 0.6269], ["H", "2i", 0.5068, 0.6463, 0.669], ["H", "2i", 0.527, 0.6691, 0.8681], ["O", "2i", 0.1545, 0.011, 0.4522], ["O", "2i", 0.2456, 0.085, 0.8665], ["O", "2i", 0.2931, 0.8268, 0.6158], ["O", "2i", 0.312, 0.3584, 0.8341], ["O", "2i", 0.5051, 0.6752, 0.5787], ["O", "2i", 0.5086, 0.7816, 0.0016], ["O", "2i", 0.5308, 0.5922, 0.8012], ["N", "2i", 0.0228, 0.4103, 0.1754], ["N", "2i", 0.1313, 0.7931, 0.9035], ["S", "2i", 0.3828, 0.2078, 0.8759]], "relaxed_in": "r²SCAN+rVV10", "before_relaxation": {"source": "a measured one from the Crystallography Open Database", "space_group": "P-1", "cell": {"a": 7.998, "b": 8.806, "c": 11.242, "alpha": 90.78, "beta": 96.66, "gamma": 97.34}, "sites": [["C", "2i", 0.0133, 0.2505, 0.0315], ["C", "2i", 0.0498, 0.5225, 0.3864], ["C", "2i", 0.0677, 0.3944, 0.573], ["C", "2i", 0.0904, 0.6908, 0.8061], ["C", "2i", 0.1021, 0.5466, 0.2629], ["C", "2i", 0.1055, 0.378, 0.0792], ["C", "2i", 0.117, 0.4163, 0.4603], ["C", "2i", 0.261, 0.0098, 0.2615], ["C", "2i", 0.2621, 0.9558, 0.3769], ["C", "2i", 0.3661, 0.9597, 0.186], ["C", "2i", 0.3724, 0.8512, 0.417], ["C", "2i", 0.3742, 0.7955, 0.5404], ["C", "2i", 0.475, 0.8535, 0.2237], ["C", "2i", 0.4789, 0.8005, 0.3383], ["H", "2i", 0.0291, 0.1992, 0.9616], ["H", "2i", 0.0586, 0.637, 0.2301], ["H", "2i", 0.1143, 0.3226, 0.6221], ["H", "2i", 0.142, 0.987, 0.5196], ["H", "2i", 0.1579, 0.6939, 0.7439], ["H", "2i", 0.175, 0.865, 0.906], ["H", "2i", 0.1886, 0.0803, 0.2355], ["H", "2i", 0.1963, 0.3591, 0.4339], ["H", "2i", 0.1979, 0.4325, 0.0489], ["H", "2i", 0.225, 0.5643, 0.2685], ["H", "2i", 0.3649, 0.9968, 0.1089], ["H", "2i", 0.435, 0.529, 0.8], ["H", "2i", 0.4474, 0.2693, 0.6362], ["H", "2i", 0.48, 0.677, 0.65], ["H", "2i", 0.494, 0.658, 0.856], ["O", "2i", 0.1561, 0.0099, 0.4464], ["O", "2i", 0.2758, 0.0777, 0.9006], ["O", "2i", 0.2807, 0.8373, 0.6097], ["O", "2i", 0.312, 0.3311, 0.8248], ["O", "2i", 0.4834, 0.6992, 0.57], ["O", "2i", 0.4909, 0.7423, 0.0147], ["O", "2i", 0.497, 0.6072, 0.7887], ["N", "2i", 0.0387, 0.414, 0.1813], ["N", "2i", 0.1078, 0.7903, 0.8962], ["S", "2i", 0.3952, 0.2085, 0.879]]}}, "values": {"formation_energy_eV_per_atom": -0.422, "energy_above_hull_meV_per_atom": 189, "cohesive_energy_eV_per_atom": 4.92, "band_gap_eV": 3.42, "gap_is_direct": false, "least_direct_gap_eV": 3.45, "density_g_per_cm3": 1.62, "volume_Å3_per_atom": 9.31, "magnetic_order": "none", "covalent_groups_of_non_metals_per_formula_unit": {"C14H16N4": 1, "C7H5O6S": 2, "H2O": 2}, "dimensions_of_bonding": 0, "is_polar": false, "nearest_neighbours_Å": {"H–O": 0.98, "H–N": 1.03, "C–H": 1.08, "C–O": 1.24, "C–N": 1.33, "C–C": 1.36, "O–S": 1.46}, "neighbours": {"C1 and C6": "1 H at 1.08 Å, 1 C at 1.36 Å and 1 N at 1.37 to 1.38 Å (C–C–N 107°)", "C2 and C11": "3 C at 1.39 to 1.50 Å", "C3, C7, C8, C10 and C14": "1 H at 1.08 Å and 2 C at 1.38 to 1.40 Å (C–C–C 120°)", "C4": "1 H at 1.08 Å and 2 N at 1.33 and 1.34 Å (N–C–N 108°)", "C5": "2 H at 1.09 Å (109° apart), 1 N at 1.47 Å and 1 C at 1.50 Å (N–C–C 111°)", "C9": "1 O at 1.33 Å and 2 C at 1.40 and 1.41 Å", "C12": "2 O at 1.24 and 1.31 Å (123° apart) and 1 C at 1.47 Å", "C13": "2 C at 1.38 and 1.40 Å (120° apart) and 1 S at 1.77 Å", "H1, H2, H3, H5, H7, H8, H9, H10, H11 and H13": "1 C at 1.08 to 1.09 Å", "H4, H12 and H14": "1 O at 0.99 to 1.03 Å, facing 1 O at 1.52 to 1.67 Å (O–H···O 148 to 179°)", "H6": "1 N at 1.03 Å, facing 1 O at 1.75 Å (N–H···O 148°)", "H15": "1 O at 0.98 Å, facing 1 O at 1.77 Å (O–H···O 171°)", "O1 and O5": "1 H at 1.00 to 1.03 Å and 1 C at 1.31 to 1.33 Å", "O2, O4 and O6": "1 S at 1.46 to 1.47 Å", "O3": "1 C at 1.24 Å", "O7": "2 H at 0.98 and 0.99 Å (105° apart)", "N1": "3 C (1 at 1.34, 1 at 1.38 and 1 at 1.47 Å)", "N2": "1 H at 1.03 Å and 2 C at 1.33 and 1.37 Å (C–N–C 110°)", "S": "3 O (2 at 1.46 and 1 at 1.47 Å) and 1 C at 1.77 Å"}, "lowest_mixture_of_other_formulas": [{"formula": "C", "share_of_atoms": 0.353}, {"formula": "(NH4)2SO4", "space_group": "Pna2_1", "share_of_atoms": 0.264, "formation_energy_eV_per_atom": -0.92, "structure_is_from": "the Materials Project"}, {"formula": "H2O", "space_group": "R-3", "share_of_atoms": 0.25, "formation_energy_eV_per_atom": -1.067, "structure_is_from": "the Materials Project"}, {"formula": "(NH4)2CO3·H2O", "space_group": "Pnma", "share_of_atoms": 0.109, "formation_energy_eV_per_atom": -0.855, "structure_is_from": "OQMD"}, {"formula": "(NH4)2S5", "space_group": "P2_1/c", "share_of_atoms": 0.024, "formation_energy_eV_per_atom": -0.3, "structure_is_from": "the Materials Project"}], "energy_above_that_mixture_meV_per_atom": 189}, "measured": ["The calculation began from the structure of COD 2220865 (Peng and Jia, Acta Crystallographica E, 2009, doi:10.1107/S1600536809002086)."], "notes_on_the_results": {"notes": ["DFT reaches this structure both by itself and after a learned potential has taken the relaxation's first steps. No distortion of lower symmetry was looked for, except any that an order of spins or orbitals brings, so the crystal may be unstable against one.", "The crystal's relaxation moved far from the starting structure.", "Its volume ends 7% smaller than in the measured structure from which it began. The calculation leaves out thermal and zero-point expansion.", "The strongest bonds, judged by their lengths, form separate C₁₄H₁₆N₄, C₇H₅O₆S and H₂O groups, and the shortest contact between those is H–O at 1.52 Å. Between atoms other than H it is O–O at 2.54 Å.", "No moments survive from a start with parallel spins.", "The band gap is indirect, from the zone-boundary point k = (0, 0.5, −0.5) to the zone-boundary point k = (−0.5, 0.5, 0.5). The least direct gap lies at a point near k = (−0.17, 0.41, 0.49). Here k is in the reciprocal axes of the conventional cell."]}, "run_times": {"relaxation_and_ground_state": ["The learned potential PET-MAD, first guess at the structure, which DFT may not use (78 atoms): 80 s on 4 vCPUs (AMD EPYC).", "r²SCAN+rVV10 single point, 2 runs (78 atoms, 12 k-points, spin-polarised): 24 to 33 s each on 16 vCPUs (Intel Xeon).", "r²SCAN+rVV10 relaxation, 5 runs (78 atoms): from 13 s (12 k-points, 2 steps) to 72 s (12 k-points, 16 steps) on 16 vCPUs, summing to 4.0 min.", "r²SCAN+rVV10 single point with band energies, 2 runs (78 atoms, 12 k-points): 19 s (bands at 44 k-points) and 46 s (bands at 66 k-points) on 16 vCPUs.", "Together these used 1.7 vCPU-hours."]}}